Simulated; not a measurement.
{"formula": "La6Ir3Te", "space_group": "P2_1/m", "property": "Mössbauer parameters", "of": {"nucleus": "193Ir"}, "method": {"name": "r²SCAN", "program": "dft", "known_error": "These runs use's own PAW data, which differ from the ground state's."}, "notes": ["Spin–orbit coupling is left out, which can move the gradients at and beside Ir and Te. In our tests it moved some heavy elements' by next to nothing, and Bi's in Bi₂Se₃ by over half.", "Where the asymmetry is near 1, the signs and Vzz's axis say little."], "structure": {"cell": {"a": 12.231, "b": 4.295, "c": 12.356, "beta": 108.06}, "sites": [["La", "2e", 0.0368, 0.25, 0.4031], ["La", "2e", 0.1097, 0.25, 0.9583], ["La", "2e", 0.3526, 0.25, 0.5546], ["La", "2e", 0.5756, 0.25, 0.9105], ["La", "2e", 0.7446, 0.25, 0.2214], ["La", "2e", 0.8042, 0.25, 0.7387], ["Ir", "2e", 0.0277, 0.25, 0.1687], ["Ir", "2e", 0.3426, 0.25, 0.9223], ["Ir", "2e", 0.8133, 0.25, 0.4965], ["Te", "2e", 0.4314, 0.25, 0.3164]], "relaxed_in": "r²SCAN", "starting_structure": "a calculated one from the Alexandria database"}, "values": {"sites": {"Ir1": {"isomer_shift_mm_per_s": 3.39, "quadrupole_splitting_mm_per_s": -3.28, "Vzz_1e21_V_per_m2": -21.3, "asymmetry": 0.07, "Vzz_axis": "at 63° to its shortest bond (to La)"}, "Ir2": {"isomer_shift_mm_per_s": 3.66, "quadrupole_splitting_mm_per_s": -3.75, "Vzz_1e21_V_per_m2": -21.7, "asymmetry": 0.89, "Vzz_axis": "at 78° to its shortest bond (to La)"}, "Ir3": {"isomer_shift_mm_per_s": 3.28, "quadrupole_splitting_mm_per_s": -4.57, "Vzz_1e21_V_per_m2": -27.2, "asymmetry": 0.75, "Vzz_axis": "towards a neighbouring La"}}, "mean_isomer_shift_mm_per_s": 3.44}, "ground_state": {"method": "r²SCAN", "program": "dft", "energy_above_hull_meV_per_atom": 0, "magnetic_order": "none"}, "notes_on_the_results": {"notes": ["The parameters are for atoms at rest. Velocities are for the γ ray of 73 keV. The splitting has the sign of eQVzz, for the ground level's tabulated quadrupole moment Q of +751 mb (Stone, IAEA, INDC(NDS)-0833, 2021). A site's number counts its element's sites in the structure's order.", "By Löwdin's projections in the DFT code, Ir1's d orbitals hold 8.14 electrons, and dxy + dx²−y² − (dxz + dyz)/2 − dz² is −0.03, with z along the axis of Vzz; Ir2's d orbitals hold 8.10 electrons, and dxy + dx²−y² − (dxz + dyz)/2 − dz² is −0.02, with z along the axis of Vzz; Ir3's d orbitals hold 8.08 electrons, and dxy + dx²−y² − (dxz + dyz)/2 − dz² is −0.01, with z along the axis of Vzz. These counts move charge from anions to cations, so they compare only between sites with like neighbours, and to about 0.03 electron. A positive imbalance makes Vzz more positive, but uneven p orbitals, which aren't counted, often outweigh it.", "The isomer shift is against Ir metal, from the density at the nucleus by a straight line that is fitted to the measured shifts of 7 sites. So few sites make the known error itself unsure, and five of them are complex ions, which we calculated in salts of our own choice."]}, "run_times": {"this_property": ["r²SCAN single point with electric field gradients (20 atoms, 336 k-points): 2.1 min on 16 vCPUs (Intel Xeon).", "r²SCAN single point with electric field gradients on a coarser k-mesh as a check (20 atoms, 144 k-points): 2.1 min on 4 vCPUs (Intel Xeon).", "r²SCAN single point (20 atoms, 144 k-points): 50 s on 16 vCPUs (AMD EPYC).", "Together these used 55 vCPU-minutes."]}}